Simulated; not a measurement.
{"material": "amorphous Al₀.₇Hf₀.₃O₁N₀.₄₃ on GaN", "family": "amorphous insulators on GaN and silicon carbide", "design": {"channel": "GaN", "host": "Al", "guest": "Hf", "share": 0.3, "nitrogen": 0.3}, "what": "one cell of amorphous Al₀.₇Hf₀.₃O₁N₀.₄₃", "formula": "Al35Hf15N21O51", "method": "Quenched from the melt with the learned potential PET-MAD, which also gave the vibrations, and relaxed with its cell in r²SCAN (our DFT code). The gap with vibrations is from one snapshot, so its difference from the gap at rest is noisy. A gap is at Γ. It passes over one filled level for every 20 anions, and up to as many empty ones that are spread over fewer than ten atoms. Our DFT code is version 0.2.0, and VASP is version 6.6.1, in our patched build r10. PET-MAD gives forces in two ways, as the gradient of its energy and by a quicker direct prediction, which needn't agree with it. This cell was quenched with the gradient, and the glasses in the method's own check against measurements with the direct forces. The optical permittivity is from r²SCAN in VASP.", "check_against_measurements": {"summary": "Barriers for holes were compared with 18 photoemission values from three groups, mostly of simple oxides on GaN. A change of insulator within one group's values was 0.63 eV off, against 1.03 eV for predicting no change, but among the metal oxides alone it was hardly better than predicting no change. Barriers for electrons failed the same check (1.6 eV off, no better than no change), and oxynitrides, the interface's own dipole and the other properties are unchecked.", "properties": {"barrier for holes": {"bar": "missed, with an error in a change of 0.63 eV, where 0.5 was allowed and predicting no change gives 1.03", "least_change_taken_as_resolved": "0.65 eV"}}, "failed": {"barrier for electrons": "an error in a change of 1.63 eV, against a bar of 0.50 and 1.60 for predicting no change"}}, "known_limit": "Against 12 measured cases on GaN and SiC, ten of this method's conduction edges were within about 0.8 eV, as often high as low. MgO's was about 3 eV too low, and that of an oxide of Al and Ti 1.5 eV too high. So a change in the barrier for electrons between insulators was no better than predicting none.", "caveats": ["By our own rule, a cell is partly crystallised if its cations' strongest Bragg peak is over half a perfect crystal's. Glassy ones have 0.15 to 0.4 of it, and some lie between.", "The hybrid's gaps of these glasses can miss those of real films by about 2 eV either way. Silica's is 9.9 eV against a measured 8.9 (Afanas'ev and Stesmans, 2000), and MgO's barriers on GaN are 2.3 eV for holes and 0.1 for electrons, against a measured 1.2 and 2.8 (Supardan and colleagues, 2019)."], "quench_ps": 13.8, "partly_crystallised": false, "density_g_cm3": 5.461, "optical_permittivity_zz": 3.891, "gap_ev": {"r2scan": 3.674, "hse06": 4.562, "dielectric_dependent_pbe0": 5.368, "dielectric_dependent_pbe0_with_vibrations": 5.175}, "cations": {"Al": {"anions_around": 4.286, "median_bond_angstrom": 1.838}, "Hf": {"anions_around": 6.267, "median_bond_angstrom": 2.153}}, "largest_force_left_ev_angstrom": 0.039, "structure_from_learned_potential": {"lattice_angstrom": [[11.313, 0.0, 0.0], [0.0, 11.313, 0.0], [0.0, 0.0, 11.313]], "sites_fractional": [["O", 0.8989, 0.594, 0.859], ["O", 0.1039, 0.4036, 0.3531], ["O", 0.6333, 0.2269, 0.6544], ["O", 0.5637, 0.9541, 0.2436], ["Al", 0.5343, 0.6603, 0.0116], ["O", 0.2697, 0.6149, 0.695], ["Al", 0.7504, 0.1517, 0.9616], ["O", 0.3857, 0.2221, 0.3036], ["Al", 0.2351, 0.7707, 0.7233], ["N", 0.3815, 0.5823, 0.4348], ["O", 0.695, 0.6013, 0.7365], ["O", 0.8819, 0.1786, 0.2784], ["Al", 0.63, 0.7301, 0.6768], ["N", 0.2705, 0.8191, 0.5645], ["Al", 0.0638, 0.409, 0.9899], ["O", 0.8666, 0.1774, 0.8475], ["Al", 0.1761, 0.3172, 0.6016], ["Al", 0.5909, 0.9369, 0.0796], ["Al", 0.4708, 0.8242, 0.8363], ["Al", 0.4271, 0.8561, 0.5896], ["Hf", 0.5698, 0.0649, 0.5609], ["Hf", 0.2795, 0.5353, 0.0426], ["Hf", 0.9915, 0.5315, 0.4622], ["Al", 0.1621, 0.35, 0.1972], ["O", 0.9224, 0.5948, 0.1277], ["Al", 0.3347, 0.0428, 0.0151], ["Hf", 0.9927, 0.2587, 0.4259], ["O", 0.6484, 0.1441, 0.4272], ["Al", 0.4401, 0.4548, 0.5133], ["O", 0.14, 0.8054, 0.303], ["O", 0.6987, 0.2893, 0.9975], ["Al", 0.5067, 0.067, 0.8378], ["O", 0.2316, 0.71, 0.0753], ["N", 0.036, 0.823, 0.9651], ["Hf", 0.749, 0.6632, 0.1416], ["O", 0.8584, 0.9496, 0.8842], ["Al", 0.2596, 0.7973, 0.1993], ["Al", 0.412, 0.5745, 0.7647], ["N", 0.6489, 0.8089, 0.8196], ["N", 0.5031, 0.447, 0.6661], ["O", 0.9881, 0.1079, 0.0302], ["O", 0.7911, 0.3793, 0.7234], ["Al", 0.747, 0.6617, 0.8773], ["Al", 0.1951, 0.8332, 0.9825], ["N", 0.7971, 0.9398, 0.4032], ["O", 0.9105, 0.6648, 0.3778], ["O", 0.8818, 0.8512, 0.6796], ["N", 0.9989, 0.351, 0.1263], ["O", 0.6016, 0.7819, 0.079], ["O", 0.0152, 0.3552, 0.8536], ["N", 0.1336, 0.1828, 0.2477], ["Al", 0.4198, 0.9314, 0.329], ["Hf", 0.3103, 0.2876, 0.8983], ["O", 0.7461, 0.4983, 0.532], ["O", 0.2283, 0.1184, 0.9227], ["O", 0.389, 0.7881, 0.279], ["N", 0.6648, 0.5694, 0.9929], ["O", 0.0846, 0.7853, 0.735], ["N", 0.5422, 0.4038, 0.3918], ["Hf", 0.655, 0.8182, 0.36], ["Hf", 0.7298, 0.0812, 0.2702], ["Al", 0.7981, 0.9046, 0.559], ["Hf", 0.9435, 0.4673, 0.734], ["N", 0.5095, 0.9212, 0.4651], ["Hf", 0.8874, 0.9145, 0.0618], ["O", 0.747, 0.4582, 0.1852], ["Al", 0.4683, 0.2555, 0.1629], ["O", 0.0009, 0.9626, 0.2078], ["O", 0.2898, 0.8372, 0.8512], ["N", 0.2645, 0.999, 0.3571], ["O", 0.1566, 0.2025, 0.4897], ["N", 0.4714, 0.963, 0.9576], ["N", 0.2122, 0.355, 0.0334], ["O", 0.8865, 0.4171, 0.354], ["Hf", 0.4541, 0.5463, 0.2712], ["O", 0.7286, 0.0137, 0.6496], ["Al", 0.6523, 0.4187, 0.0589], ["Al", 0.978, 0.6642, 0.9835], ["Al", 0.2387, 0.4861, 0.389], ["Al", 0.7305, 0.9425, 0.8023], ["O", 0.8254, 0.7473, 0.9946], ["N", 0.6338, 0.6395, 0.303], ["O", 0.102, 0.5588, 0.9755], ["Al", 0.5272, 0.2418, 0.3821], ["Al", 0.9902, 0.1911, 0.1617], ["N", 0.4693, 0.7284, 0.6747], ["Al", 0.2871, 0.6566, 0.5392], ["O", 0.661, 0.0805, 0.8482], ["O", 0.0315, 0.857, 0.4944], ["Al", 0.9029, 0.4528, 0.195], ["O", 0.4507, 0.2027, 0.5367], ["O", 0.4032, 0.1848, 0.0444], ["O", 0.6961, 0.7824, 0.5425], ["Al", 0.4908, 0.283, 0.6726], ["Hf", 0.0569, 0.1598, 0.8711], ["O", 0.2901, 0.3925, 0.519], ["Al", 0.1541, 0.013, 0.2179], ["O", 0.4303, 0.6121, 0.1105], ["N", 0.2457, 0.9405, 0.1044], ["Hf", 0.8003, 0.1978, 0.6883], ["O", 0.445, 0.6745, 0.8895], ["O", 0.1549, 0.6016, 0.4652], ["Hf", 0.7027, 0.484, 0.3687], ["O", 0.4499, 0.2087, 0.8023], ["Al", 0.2515, 0.1614, 0.3678], ["O", 0.8933, 0.179, 0.5437], ["O", 0.4753, 0.9777, 0.7043], ["O", 0.5124, 0.4018, 0.1344], ["Al", 0.6719, 0.4683, 0.6635], ["N", 0.7343, 0.0353, 0.0834], ["N", 0.2803, 0.4733, 0.2282], ["Al", 0.1831, 0.8771, 0.4407], ["Al", 0.9934, 0.7641, 0.6154], ["O", 0.2098, 0.2773, 0.7484], ["O", 0.3577, 0.4669, 0.8818], ["O", 0.9616, 0.6137, 0.6188], ["Hf", 0.9414, 0.8334, 0.3276], ["O", 0.5969, 0.2025, 0.2335], ["N", 0.8, 0.824, 0.212], ["N", 0.0238, 0.384, 0.5824], ["O", 0.0495, 0.0278, 0.7694], ["Al", 0.9907, 0.8905, 0.8157]]}, "structure_after_r2scan": {"lattice_angstrom": [[11.31, -0.059, 0.159], [-0.059, 11.205, 0.089], [0.159, 0.089, 11.356]], "sites_fractional": [["O", 0.9008, 0.5974, 0.8593], ["O", 0.101, 0.4026, 0.3576], ["O", 0.6343, 0.2269, 0.6482], ["O", 0.5636, 0.9522, 0.2427], ["Al", 0.5374, 0.6633, 0.0092], ["O", 0.2665, 0.6137, 0.6994], ["Al", 0.7596, 0.1532, 0.9557], ["O", 0.3841, 0.2227, 0.3047], ["Al", 0.2303, 0.7695, 0.7267], ["N", 0.3764, 0.5837, 0.4392], ["O", 0.6958, 0.6011, 0.7376], ["O", 0.8815, 0.1767, 0.2735], ["Al", 0.6312, 0.7313, 0.6801], ["N", 0.2673, 0.8166, 0.5667], ["Al", 0.0696, 0.4124, 0.9918], ["O", 0.8747, 0.1779, 0.8355], ["Al", 0.169, 0.3105, 0.6032], ["Al", 0.5923, 0.9381, 0.0773], ["Al", 0.4688, 0.8264, 0.8353], ["Al", 0.4251, 0.8525, 0.5907], ["Hf", 0.5719, 0.0637, 0.5594], ["Hf", 0.2865, 0.5395, 0.0408], ["Hf", 0.9827, 0.5254, 0.4663], ["Al", 0.1631, 0.3534, 0.1992], ["O", 0.9237, 0.5971, 0.1263], ["Al", 0.3369, 0.0437, 0.0155], ["Hf", 0.9913, 0.2516, 0.4166], ["O", 0.6465, 0.1454, 0.422], ["Al", 0.435, 0.454, 0.5145], ["O", 0.1388, 0.8029, 0.3064], ["O", 0.7099, 0.292, 0.995], ["Al", 0.514, 0.0678, 0.8366], ["O", 0.2322, 0.711, 0.0783], ["N", 0.0394, 0.8272, 0.9659], ["Hf", 0.7486, 0.6644, 0.1402], ["O", 0.862, 0.9525, 0.8828], ["Al", 0.2595, 0.7952, 0.2019], ["Al", 0.412, 0.5775, 0.7635], ["N", 0.6501, 0.8089, 0.8214], ["N", 0.5021, 0.4479, 0.6634], ["O", 0.9863, 0.1129, 0.0257], ["O", 0.7858, 0.3801, 0.7269], ["Al", 0.7496, 0.6643, 0.8766], ["Al", 0.1974, 0.8355, 0.9856], ["N", 0.7975, 0.9405, 0.4001], ["O", 0.9067, 0.659, 0.3748], ["O", 0.8767, 0.8539, 0.6818], ["N", 0.0039, 0.3543, 0.1303], ["O", 0.6052, 0.7829, 0.0786], ["O", 0.0162, 0.3591, 0.8604], ["N", 0.1314, 0.1816, 0.251], ["Al", 0.4195, 0.9272, 0.3306], ["Hf", 0.312, 0.2876, 0.9001], ["O", 0.7473, 0.4964, 0.5295], ["O", 0.2287, 0.1176, 0.9269], ["O", 0.3872, 0.783, 0.2813], ["N", 0.6669, 0.5708, 0.9929], ["O", 0.0791, 0.7823, 0.736], ["N", 0.5381, 0.4067, 0.3913], ["Hf", 0.6559, 0.8188, 0.3623], ["Hf", 0.7274, 0.0833, 0.2649], ["Al", 0.801, 0.9073, 0.556], ["Hf", 0.9404, 0.4645, 0.7403], ["N", 0.5079, 0.9194, 0.465], ["Hf", 0.8889, 0.9175, 0.0611], ["O", 0.7474, 0.4587, 0.1858], ["Al", 0.4668, 0.2572, 0.1628], ["O", 0.0044, 0.9615, 0.2054], ["O", 0.2886, 0.8378, 0.8501], ["N", 0.2638, 0.9963, 0.3571], ["O", 0.1527, 0.1975, 0.4908], ["N", 0.473, 0.9634, 0.9576], ["N", 0.2168, 0.3581, 0.0364], ["O", 0.8833, 0.4107, 0.3545], ["Hf", 0.452, 0.5551, 0.2748], ["O", 0.7291, 0.015, 0.6455], ["Al", 0.6557, 0.4184, 0.0587], ["Al", 0.9802, 0.6659, 0.9821], ["Al", 0.235, 0.4857, 0.3915], ["Al", 0.7388, 0.9414, 0.7972], ["O", 0.828, 0.7502, 0.9929], ["N", 0.633, 0.6405, 0.3045], ["O", 0.1073, 0.5636, 0.9732], ["Al", 0.5246, 0.2424, 0.3808], ["Al", 0.9926, 0.1913, 0.1577], ["N", 0.47, 0.7286, 0.6807], ["Al", 0.2762, 0.6518, 0.5428], ["O", 0.6686, 0.0832, 0.8439], ["O", 0.025, 0.8546, 0.4953], ["Al", 0.9037, 0.454, 0.1967], ["O", 0.4515, 0.2009, 0.5372], ["O", 0.4031, 0.1865, 0.0455], ["O", 0.6967, 0.7835, 0.5439], ["Al", 0.4923, 0.282, 0.6701], ["Hf", 0.0636, 0.1621, 0.8624], ["O", 0.2849, 0.3899, 0.5219], ["Al", 0.1557, 0.012, 0.2203], ["O", 0.433, 0.6163, 0.1121], ["N", 0.2486, 0.9397, 0.1075], ["Hf", 0.8018, 0.2009, 0.6822], ["O", 0.441, 0.6743, 0.8942], ["O", 0.1479, 0.5979, 0.4697], ["Hf", 0.7008, 0.4828, 0.3685], ["O", 0.4516, 0.2082, 0.8026], ["Al", 0.2492, 0.1594, 0.3692], ["O", 0.8899, 0.1711, 0.5349], ["O", 0.4781, 0.9757, 0.7067], ["O", 0.5125, 0.4031, 0.1298], ["Al", 0.6714, 0.4696, 0.663], ["N", 0.7349, 0.037, 0.0794], ["N", 0.2794, 0.4771, 0.2308], ["Al", 0.1795, 0.874, 0.4433], ["Al", 0.9867, 0.7624, 0.6202], ["O", 0.2037, 0.2712, 0.7518], ["O", 0.3606, 0.4656, 0.8787], ["O", 0.9536, 0.6112, 0.6204], ["Hf", 0.9412, 0.8302, 0.3253], ["O", 0.5951, 0.2044, 0.2304], ["N", 0.8013, 0.8253, 0.2113], ["N", 0.0164, 0.3773, 0.5894], ["O", 0.0599, 0.0274, 0.7649], ["Al", 0.9952, 0.8932, 0.8178]]}, "run_times": ["r²SCAN and HSE06 on the channel's crystal in our DFT code (4 atoms): 11 s on 16 vCPUs (Intel Xeon).", "melt and quench of the insulator on the channel with PET-MAD, 10 runs (305 atoms): 1,012 to 1,659 s each on 16 vCPUs (AMD EPYC, Intel Xeon).", "r²SCAN relaxation of the stack in our DFT code, 10 runs (395 atoms): 404 to 1,120 s each on 16 vCPUs (Intel Xeon).", "melt, quench and vibrations of the glass with PET-MAD, on its energy's gradient, 6 runs (122 atoms): 3,407 to 4,444 s each on 4 vCPUs (AMD EPYC).", "r²SCAN relaxation of the glass in our DFT code, 6 runs (122 atoms): 259 to 600 s each on 16 vCPUs (AMD EPYC, Intel Xeon).", "levels of the glass in our DFT code, once with HSE06 and twice with dielectric-dependent PBE0, 6 runs (122 atoms): 296 to 599 s each on 16 vCPUs (AMD EPYC, Intel Xeon)."]}